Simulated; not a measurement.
{"formula": "Sr2SnO4", "space_group": "P4_2/ncm", "property": "core-level binding energy in X-ray photoemission", "of": {"line": "Sn 3d5/2"}, "method": {"name": "HSE06 without the valence electrons' spin–orbit coupling, with a core electron taken out of one atom in a supercell of 112 atoms, and the valence electrons relaxed (ΔSCF)", "program": "dft", "known_error": "In our tests without moments, this calculation in HSE06 put 15 measured lines of elements past Ti too low by 0.4 to 2.8 eV, so only differences between one element's crystals should be set against measurements."}, "notes": ["The hole leaves the supercell charged. The DFT code adds 0.47 eV for its periodic images, with the electrons' permittivity of 3.6 that it gives in r²SCAN.", "Counted from the valence band's top, an energy tells as much of that top as of the atom's charge, and a spectrum that is counted from the Fermi level would lie higher.", "The energies are the calculation's own, with no measured line to set their scale. In the supercell, the DFT code's search for a lower state of the electrons was off. Satellites, vibrations and surfaces are left out.", "The remaining notes are on the crystal's structure and ground state.", "The gap in r²SCAN is typically 20 to 30% too narrow, by our tests."], "values": {"binding_energy_from_the_valence_band_top_eV": 480.67, "counted_from": "the valence band's top"}, "structure": {"origin_choice": 2, "cell": {"a": 5.772, "c": 12.503}, "sites": [["Sr", "8i", 0.0116, 0.0116, 0.1468], ["Sn", "4c", 0, 0, 0.5], ["O", "4a", 0.75, 0.25, 0], ["O", "4e", 0.25, 0.25, 0.4753], ["O", "8i", 0.0364, 0.0364, 0.6628]], "relaxed_in": "r²SCAN", "starting_structure": "a calculated one from the Materials Project"}, "ground_state": {"method": "r²SCAN", "program": "dft", "energy_above_hull_meV_per_atom": 0, "magnetic_order": "none"}, "notes_on_the_results": {"notes": ["The same calculation in plain r²SCAN gives 483.88 eV. Part of that difference is the core's own, and alike in all of the element's crystals."]}, "run_times": {"this_property": ["HSE06 single point (28 atoms, 8 k-points): 11 s on 16 vCPUs (AMD EPYC).", "r²SCAN DFPT permittivity and Born charges with their ground state (28 atoms, 32 k-points, further k-points of its own for the field's response): 17 s on 16 vCPUs (AMD EPYC).", "pydefect, image-charge correction: 1 s on 4 vCPUs (Intel Xeon).", "HSE06 ΔSCF core-level binding energy from a ground state and a spin-polarised core-hole run (112 atoms, 2 k-points): 20 min on 32 vCPUs (AMD EPYC).", "r²SCAN single point (28 atoms, 8 k-points): 4 s on 4 vCPUs (AMD EPYC).", "r²SCAN ΔSCF core-level binding energy from a ground state and a spin-polarised core-hole run (112 atoms, 2 k-points): 47 s on 16 vCPUs (AMD EPYC).", "Together these used 11 vCPU-hours."]}}